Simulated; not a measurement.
{"formula": "CaGd2O4", "space_group": "Fd-3m", "property": "magnetic ground state among collinear orders", "method": {"name": "r²SCAN", "program": "dft", "known_error": "On compounds whose moments are Gd's in our tests, it told rightly whether a magnet has a net moment or is an antiferromagnet in 74 of 88, and gave a net moment to 14 of the 68 antiferromagnets. Its competing phases and elements may have used one too. Put on one zero, their energies agreed within 0.13 meV per atom in nine of ten, but about one magnetic run in fifty ended in another state."}, "notes": ["The moments are spins alone, and a site's is that within a sphere whose radius is about 0.4 of its atom's shortest bond.", "The gap in r²SCAN is typically 20 to 30% too narrow, by our tests."], "caution": "Some of these results are doubtful; see the notes after them.", "values": {"magnetic_order": "antiferromagnetic", "kind_of_order_is_decided_in_this_method": true, "net_moment_μB_per_formula_unit": 0.0, "site_moments_μB": {"Gd": [6.86, -6.86]}, "list_of_orders": [{"order": "the ground state's order (spins opposed in 2/3 of the Gd–Gd pairs at 3.44 Å and 2/3 at 5.96 Å)", "energy_meV_per_magnetic_atom": -4.1}, {"order": "spins opposed in 2/3 of the Gd–Gd pairs at 3.44 Å and 1/3 at 5.96 Å", "energy_meV_per_magnetic_atom": -4.1}, {"order": "spins opposed in half of the Gd–Gd pairs at 3.44 Å and half at 5.96 Å", "energy_meV_per_magnetic_atom": -3.1}, {"order": "spins opposed in 1/3 of the Gd–Gd pairs at 3.44 Å and 2/3 at 5.96 Å", "energy_meV_per_magnetic_atom": -2.1}, {"order": "parallel spins", "energy_meV_per_magnetic_atom": 0}]}, "structure": {"origin_choice": 2, "cell": {"a": 9.734}, "sites": [["Ca", "8a", 0.125, 0.125, 0.125], ["Gd", "16d", 0.5, 0.5, 0.5], ["O", "32e", 0.262, 0.262, 0.262]], "relaxed_in": "r²SCAN", "starting_structure": "a calculated one from the Materials Project"}, "ground_state": {"method": "r²SCAN", "program": "dft", "energy_above_hull_meV_per_atom": 78}, "notes_on_the_results": {"notes": ["By their coarse meshes of k-points, the list's energies can be several meV off.", "Spins are opposed in 2/3 of the Gd–Gd pairs at 3.44 Å. The spins form alternating (100) layers, 2.4 Å apart.", "This is the lowest state found from five collinear starts. The list's distances and energies, per Gd, are from rougher runs with fewer k-points, on the structure relaxed from parallel spins. With the full k-points, and relaxed only where that promised a gain, this state lies 4.2 meV per Gd below parallel spins. Relaxing this order promised next to no gain, so its structure is the one to which the parallel start relaxed."]}}